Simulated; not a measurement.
{"formula": "Se3S2", "space_group": "Cc", "property": "lattice thermal conductivity", "of": {"temperature_K": 300}, "method": {"name": "harmonic phonons by finite displacements in r²SCAN+rVV10", "program": "Our DFT code for the forces and phonopy 4.13 for the interpolation, with our own scripts for the force constants and sums", "known_error": "In our tests of r²SCAN, 11 of 136 crystals with a measured structure had an imaginary mode, and in 7 crystals whose lowest mode was at 20i to 73i cm⁻¹, VASP's lay within 9 cm⁻¹ of it."}, "notes": ["Wavevectors q are in the reciprocal axes of the conventional cell.", "The remaining notes are on the crystal's structure and ground state.", "The gap in r²SCAN+rVV10 is typically 20 to 30% too narrow, by our tests."], "caution": "The crystal's structure or ground state is in some doubt; see the notes after the results.", "structure": {"cell": {"a": 8.909, "b": 13.42, "c": 5.981, "beta": 114.75}, "sites": [["Se", "4a", 0, 0.0622, 0], ["Se", "4a", 0.1406, 0.3355, 0.477], ["Se", "4a", 0.368, 0.1548, 0.9423], ["S", "4a", 0.2218, 0.179, 0.5437], ["S", "4a", 0.3651, 0.4371, 0.1092]], "relaxed_in": "r²SCAN+rVV10", "starting_structure": "a calculated one from the Open Quantum Materials Database"}, "values": {"conductivity_W_per_m_K": null}, "ground_state": {"method": "r²SCAN+rVV10", "program": "our DFT code", "energy_above_hull_meV_per_atom": 121, "magnetic_order": "none"}, "notes_on_the_results": {"notes": ["No conductivity was calculated, since the Boltzmann equation needs every phonon to be real.", "There are imaginary modes at 2 of the 6 wavevectors that were calculated. The lowest calculated mode is 17i cm⁻¹ at q = (0, 0, 1/2). It has 77% of its kinetic energy on Se and 23% on S. So the crystal would probably distort at 0 K, unless zero-point motion prevents it. Heat can make such a structure stable, which harmonic phonons can't show.", "The remaining notes are on the crystal's structure and ground state.", "The crystal's relaxation moved far from the starting structure."]}, "run_times": {"this_property": ["Our DFT code, r²SCAN+rVV10 single point (10 atoms, 96 k-points): 36 s on 4 vCPUs (AMD EPYC).", "Our DFT code, r²SCAN+rVV10 single point, 137 runs: from 12 s (10 atoms, 96 k-points) to 44 s (20 atoms, 48 k-points) on 16 vCPUs (AMD EPYC), summing to 58 min.", "Our DFT code, r²SCAN DFPT permittivity and Born charges with their ground state (10 atoms, 54 k-points, further k-points of its own for the field's response): 38 s on 16 vCPUs (AMD EPYC).", "phonopy, phonon spectrum and thermal properties from given force constants (10 atoms): 3 s on 4 vCPUs (AMD EPYC).", "phonopy, phonon density of states from given force constants (10 atoms): 3 s on 4 vCPUs (AMD EPYC).", "Together these used 16 vCPU-hours."]}}